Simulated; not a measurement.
{"material": "amorphous SiO₂/largely crystalline HfO₂ with an oxide layer of 50% Ge and 50% Lu", "family": "dipole layers between amorphous silica and largely crystalline hafnia", "design": {"dopant": "Ge", "codopant": "Lu", "share": 50}, "added_cations_1e14_per_cm2": {"Ge": 3.63, "Lu": 3.63}, "method": "Learned potentials made this structure. NEP89 quenched the two films, and PET-MAD relaxed them, and then, with every mass set to 25 u, melted the middle of the stack at 5000 K, held it at 3200 K for 4.5 ps, cooled it to 1400 K in 9 ps and then to 100 K, and relaxed it. r²SCAN at 500 eV (PAW, Γ point, dipole correction) then relaxed it for up to 12 steps, towards 0.12 eV/Å. Atoms tagged 0 stayed where the potentials put them, and those tagged 2 moved as one body. The undoped stacks' and crystalline oxides' values were calculated beforehand in the DFT code, with the same PAW files. A threshold shift is the vacuum step of a blank, which is the same stack with a layer of HfO₂, less this stack's.", "check_against_measurements": "This method missed its check: for six elements, differences between mean shifts were 0.32 V off, where 0.25 was allowed and predicting no change gives 0.44. That supports a large change's direction, and not its size. The other quantities are unchecked. No measured shift was compared for Ge. No measured shift was compared for Lu.", "limits": "There is no silicon channel, gate metal or fixed charge, and the layer was put at the interface by hand. The potentials have no explicit long-range electrostatics. PET-MAD's energies favour large dipoles more than r²SCAN's do, so it probably exaggerates differences between layers. The slab's free faces can set its gap. The melt's height is fixed by an assumed volume for each oxide, which the added thickness mostly repeats.", "note": "This is one small glass. Its step scatters from glass to glass by 0.6 to 1.2 V, depending on the layer, so only the mean of many is a prediction. A state's shares are as the DFT code divides it among the atoms, and another division would give other shares.", "zero_of_the_shifts": "The blank only adds HfO₂ to HfO₂, which should shift nothing, yet its vacuum step lies 0.26 ± 0.05 V from that of the stack with no layer, for an unknown cause. So the zero of these shifts is unsure by about that much, and those from the blank were mostly more negative than the measured ones. This layer's mean shift is negative from the blank and positive from the stack with no layer, so the calculation doesn't show which way it moves a threshold.", "threshold_shift_of_all_cells_V": {"mean": -0.124, "standard_error": 0.075, "cells": 124, "mean_from_the_stack_with_no_layer": 0.142}, "r2SCAN": {"vacuum_step_hafnia_less_silica_eV": -1.836, "slab_gap_eV": 4.189, "highest_filled_state_shares": {"Si": 0.0, "O": 0.91, "Hf": 0.0, "Ge": 0.02, "Lu": 0.06}, "lowest_empty_state_shares": {"Si": 0.02, "O": 0.53, "Hf": 0.32, "Ge": 0.09, "Lu": 0.04}, "threshold_shift_V": 0.041, "largest_force_left_eV_per_angstrom": 0.087, "dopants": {"Ge": {"effective_coordination_number": 3.94, "oxygen_bond_angstrom": 1.76, "share_of_its_oxygens_on_Si": 0.33, "share_of_its_oxygens_on_Hf": 0.33}, "Lu": {"effective_coordination_number": 5.23, "oxygen_bond_angstrom": 2.209, "share_of_its_oxygens_on_Si": 0.6, "share_of_its_oxygens_on_Hf": 0.4}}, "Si_O_Si_bridges": 40, "oxygens_on_one_Si": 16, "O_O_bonds": 0}, "structure_from_the_learned_potentials": {"cell_angstrom": [10.5, 10.5, 29.0], "elements": "Si O O Si O O Si O O O O O O O O O O O Si Si O Si O O O O Si Si O O Si O O Si Si O Si O Si Si O O O O Si Si O O O O O O O Si Si O O O Si Si Si O O Si O O O Si O O O Si O O O O Hf O O O O Hf O O O O Hf O O O O O O Hf O Hf O O Hf O O O O Hf Hf Hf Hf Hf O Hf Hf Hf Hf O Hf Hf Hf O Hf O O O O Hf O Hf O O O O O O O O O O Hf O O Hf O Hf O O Ge O O O Ge O O O O O O Ge O Lu Lu O Lu Ge Lu O O O", "tags": "0010011010001101100100001001101110110010011110000110110111001001011101011112112111121122221212222122122211212111212211221112211122121222112221121111111111111111111111", "positions_angstrom": [[9.808, 4.388, 6.001], [6.827, 3.411, 7.795], [9.578, 6.259, 12.082], [0.954, 9.727, 6.448], [6.502, 7.398, 5.452], [4.82, 6.708, 9.935], [2.938, 4.455, 9.122], [2.878, 5.903, 8.357], [8.642, 7.419, 9.804], [0.759, 0.532, 5.462], [5.803, 4.938, 6.004], [9.678, 7.114, 7.456], [5.4, 8.225, 13.631], [4.519, 0.332, 11.327], [9.866, 4.404, 7.616], [2.963, 8.349, 9.108], [5.963, 2.454, 18.848], [4.779, 7.23, 7.289], [6.358, 0.833, 6.436], [8.569, 0.051, 11.026], [8.28, 4.0, 5.606], [10.03, 7.358, 5.893], [0.396, 3.266, 5.508], [7.738, 0.859, 7.335], [6.46, 4.335, 10.279], [0.888, 8.255, 5.767], [6.811, 3.658, 6.198], [9.961, 6.86, 10.607], [2.08, 9.876, 11.032], [4.859, 0.7, 7.152], [10.476, 4.252, 9.098], [2.955, 7.342, 11.565], [6.332, 2.09, 12.416], [3.263, 0.778, 7.587], [5.853, 3.417, 9.116], [3.171, 4.796, 10.706], [3.914, 7.117, 8.632], [10.159, 9.804, 7.47], [5.927, 1.098, 11.171], [6.037, 6.415, 6.647], [4.265, 3.652, 8.614], [8.057, 0.825, 14.246], [5.926, 1.907, 9.765], [1.525, 3.692, 8.973], [4.711, 6.69, 16.725], [0.844, 1.93, 6.313], [7.196, 6.24, 7.806], [6.655, 10.052, 5.455], [10.175, 5.834, 5.326], [2.509, 1.678, 12.102], [0.186, 5.743, 9.729], [2.39, 1.992, 6.876], [0.635, 7.989, 10.746], [3.032, 0.707, 10.851], [7.415, 8.677, 5.849], [8.861, 1.512, 11.779], [9.479, 3.501, 10.08], [3.069, 1.0, 9.241], [9.21, 0.554, 7.982], [8.287, 7.394, 8.224], [2.745, 1.13, 13.672], [6.299, 2.237, 5.592], [8.869, 8.301, 5.205], [2.203, 8.336, 10.529], [10.222, 1.77, 7.513], [9.042, 3.168, 13.575], [6.972, 10.379, 11.024], [3.989, 6.093, 11.21], [7.6, 8.695, 7.492], [9.1, 0.328, 9.541], [2.43, 9.941, 7.116], [9.229, 1.504, 13.397], [5.973, 0.101, 15.904], [4.899, 5.776, 15.396], [5.53, 8.071, 16.486], [6.299, 9.039, 23.784], [6.581, 4.332, 18.54], [0.735, 5.992, 17.836], [2.801, 9.042, 23.786], [9.411, 3.8, 16.41], [6.082, 7.955, 19.308], [9.682, 9.645, 18.261], [8.295, 3.369, 19.133], [4.545, 6.636, 21.781], [2.501, 9.564, 16.259], [4.596, 10.286, 18.25], [4.544, 2.639, 23.357], [9.797, 6.6, 23.742], [1.047, 9.361, 21.972], [2.797, 3.787, 23.795], [8.003, 5.714, 18.091], [6.295, 1.346, 23.728], [5.1, 5.618, 17.908], [2.798, 10.476, 22.252], [1.04, 1.391, 21.772], [6.299, 10.477, 22.255], [4.543, 1.386, 21.772], [2.846, 8.043, 19.889], [9.798, 10.48, 22.258], [9.799, 9.044, 23.79], [9.845, 5.585, 20.093], [4.548, 9.359, 21.966], [8.048, 1.39, 21.776], [4.549, 7.893, 23.362], [1.434, 1.807, 19.709], [7.922, 1.491, 19.633], [1.045, 2.638, 23.362], [4.321, 6.656, 19.672], [6.292, 3.787, 23.785], [0.967, 6.937, 19.64], [7.976, 7.106, 19.568], [9.843, 4.569, 18.196], [8.05, 7.893, 23.363], [6.241, 5.386, 20.158], [6.296, 5.227, 22.261], [2.796, 5.228, 22.268], [6.413, 9.493, 17.656], [2.779, 0.12, 20.134], [1.048, 7.895, 23.367], [9.795, 1.348, 23.733], [3.166, 2.678, 19.673], [9.708, 8.154, 19.86], [0.435, 3.113, 18.793], [9.797, 5.23, 22.269], [8.051, 6.639, 21.78], [2.773, 9.385, 18.382], [9.801, 0.498, 19.895], [6.358, 0.276, 20.198], [8.048, 4.113, 21.975], [8.051, 9.362, 21.97], [2.73, 5.544, 20.135], [2.798, 6.6, 23.738], [8.341, 5.655, 14.37], [2.793, 1.345, 23.723], [1.046, 4.114, 21.98], [6.3, 6.597, 23.733], [6.285, 1.588, 14.572], [1.748, 0.757, 17.959], [4.543, 4.11, 21.97], [8.046, 2.641, 23.362], [9.795, 3.79, 23.794], [4.558, 1.281, 19.685], [8.175, 8.39, 17.864], [1.043, 6.641, 21.784], [8.434, 4.037, 15.047], [4.331, 1.203, 14.097], [10.276, 10.403, 16.429], [3.366, 7.265, 17.509], [9.916, 6.35, 13.873], [2.514, 10.029, 13.649], [0.13, 0.808, 13.594], [0.933, 8.518, 18.111], [3.081, 7.447, 14.677], [7.947, 0.388, 17.992], [0.664, 5.573, 14.761], [4.56, 6.769, 13.953], [2.031, 1.689, 15.088], [4.289, 9.465, 14.888], [0.55, 9.384, 12.917], [10.4, 7.991, 14.374], [8.013, 3.629, 11.478], [1.382, 0.485, 16.207], [1.415, 7.199, 16.005], [6.856, 3.318, 15.407], [4.717, 5.69, 12.583], [9.287, 9.426, 11.841]]}, "structure_after_r2SCAN": {"cell_angstrom": [10.5, 10.5, 29.0], "elements": "Si O O Si O O Si O O O O O O O O O O O Si Si O Si O O O O Si Si O O Si O O Si Si O Si O Si Si O O O O Si Si O O O O O O O Si Si O O O Si Si Si O O Si O O O Si O O O Si O O O O Hf O O O O Hf O O O O Hf O O O O O O Hf O Hf O O Hf O O O O Hf Hf Hf Hf Hf O Hf Hf Hf Hf O Hf Hf Hf O Hf O O O O Hf O Hf O O O O O O O O O O Hf O O Hf O Hf O O Ge O O O Ge O O O O O O Ge O Lu Lu O Lu Ge Lu O O O", "tags": "0010011010001101100100001001101110110010011110000110110111001001011101011112112111121122221212222122122211212111212211221112211122121222112221121111111111111111111111", "positions_angstrom": [[9.808, 4.388, 6.001], [6.827, 3.411, 7.795], [9.622, 6.289, 12.058], [0.954, 9.727, 6.448], [6.502, 7.398, 5.452], [4.825, 6.725, 9.926], [2.945, 4.46, 9.124], [2.878, 5.903, 8.357], [8.642, 7.418, 9.803], [0.759, 0.532, 5.462], [5.803, 4.938, 6.004], [9.678, 7.114, 7.456], [5.427, 8.387, 13.476], [4.506, 0.375, 11.305], [9.866, 4.404, 7.616], [2.964, 8.358, 9.089], [6.015, 2.725, 18.679], [4.779, 7.23, 7.289], [6.358, 0.833, 6.436], [8.546, 0.11, 11.025], [8.28, 4.0, 5.606], [10.03, 7.358, 5.893], [0.396, 3.266, 5.508], [7.738, 0.859, 7.335], [6.426, 4.384, 10.242], [0.888, 8.255, 5.767], [6.811, 3.658, 6.198], [9.983, 6.886, 10.583], [2.087, 9.914, 10.998], [4.859, 0.7, 7.152], [10.499, 4.288, 9.086], [2.935, 7.36, 11.532], [6.305, 2.179, 12.352], [3.263, 0.778, 7.587], [5.845, 3.437, 9.094], [3.186, 4.805, 10.706], [3.914, 7.117, 8.632], [10.159, 9.804, 7.47], [5.912, 1.144, 11.139], [6.037, 6.415, 6.647], [4.265, 3.652, 8.614], [8.034, 1.014, 14.23], [5.934, 1.931, 9.731], [1.533, 3.699, 8.975], [4.751, 6.93, 16.615], [0.844, 1.93, 6.313], [7.196, 6.24, 7.806], [6.655, 10.052, 5.455], [10.175, 5.834, 5.326], [2.492, 1.8, 11.98], [0.225, 5.784, 9.7], [2.39, 1.992, 6.876], [0.622, 8.047, 10.72], [3.027, 0.752, 10.812], [7.415, 8.677, 5.849], [8.822, 1.589, 11.747], [9.492, 3.555, 10.066], [3.073, 1.025, 9.215], [9.21, 0.554, 7.982], [8.287, 7.394, 8.224], [2.73, 1.322, 13.569], [6.299, 2.237, 5.592], [8.869, 8.301, 5.205], [2.195, 8.367, 10.501], [10.222, 1.77, 7.513], [9.04, 3.31, 13.515], [6.952, 10.423, 11.023], [3.984, 6.119, 11.193], [7.6, 8.695, 7.492], [9.092, 0.344, 9.541], [2.43, 9.941, 7.116], [9.212, 1.639, 13.357], [5.953, 0.316, 15.793], [4.976, 5.993, 15.313], [5.559, 8.314, 16.375], [6.343, 9.35, 23.63], [6.629, 4.603, 18.396], [0.77, 6.229, 17.709], [2.845, 9.353, 23.632], [9.368, 3.929, 16.352], [6.111, 8.23, 19.184], [9.71, 9.892, 18.13], [8.326, 3.661, 19.047], [4.59, 6.947, 21.628], [2.546, 9.81, 16.136], [4.632, 10.554, 18.118], [4.588, 2.95, 23.204], [9.841, 6.911, 23.589], [1.092, 9.672, 21.819], [2.841, 4.098, 23.642], [8.044, 5.979, 17.931], [6.339, 1.657, 23.575], [5.128, 5.871, 17.804], [2.842, 10.787, 22.099], [1.084, 1.702, 21.619], [6.344, 10.788, 22.102], [4.587, 1.697, 21.619], [2.884, 8.326, 19.75], [9.843, 10.791, 22.105], [9.843, 9.355, 23.637], [9.879, 5.861, 19.946], [4.592, 9.67, 21.813], [8.092, 1.701, 21.623], [4.593, 8.204, 23.209], [1.482, 2.075, 19.556], [7.972, 1.764, 19.473], [1.089, 2.949, 23.209], [4.356, 6.943, 19.527], [6.336, 4.098, 23.632], [1.008, 7.212, 19.496], [8.006, 7.365, 19.421], [9.871, 4.819, 18.072], [8.094, 8.204, 23.21], [6.312, 5.671, 20.012], [6.34, 5.538, 22.108], [2.84, 5.539, 22.115], [6.445, 9.754, 17.527], [2.822, 0.404, 19.981], [1.092, 8.206, 23.214], [9.84, 1.659, 23.58], [3.203, 2.949, 19.497], [9.74, 8.421, 19.722], [0.445, 3.359, 18.665], [9.842, 5.541, 22.116], [8.095, 6.95, 21.627], [2.808, 9.661, 18.244], [9.834, 0.758, 19.754], [6.403, 0.566, 20.046], [8.092, 4.424, 21.822], [8.096, 9.672, 21.817], [2.772, 5.827, 19.992], [2.842, 6.91, 23.585], [8.354, 5.822, 14.341], [2.838, 1.656, 23.57], [1.091, 4.425, 21.827], [6.345, 6.908, 23.58], [6.259, 1.797, 14.483], [1.761, 1.015, 17.806], [4.587, 4.421, 21.817], [8.09, 2.952, 23.209], [9.839, 4.1, 23.641], [4.607, 1.568, 19.523], [8.2, 8.646, 17.739], [1.088, 6.952, 21.631], [8.417, 4.19, 14.978], [4.306, 1.394, 14.006], [10.301, 10.608, 16.292], [3.401, 7.514, 17.388], [9.943, 6.463, 13.833], [2.502, 10.221, 13.578], [0.112, 0.944, 13.523], [0.974, 8.765, 17.983], [3.122, 7.616, 14.567], [7.988, 0.652, 17.841], [0.701, 5.703, 14.721], [4.608, 6.935, 13.857], [1.997, 1.931, 14.943], [4.322, 9.651, 14.739], [0.555, 9.508, 12.866], [10.413, 8.108, 14.315], [8.0, 3.705, 11.419], [1.397, 0.706, 16.06], [1.468, 7.375, 15.908], [6.812, 3.534, 15.297], [4.731, 5.765, 12.564], [9.265, 9.494, 11.847]]}, "run_times": ["melt and quench of 2 cells with the learned potential PET-MAD, 64 runs (166 atoms): 2,081 to 5,269 s each on 4 vCPUs (AMD EPYC, Intel Xeon).", "r²SCAN relaxation, 128 runs (166 atoms): 111 to 739 s each on 16 vCPUs (AMD EPYC, Intel Xeon).", "HSE06 single point, 4 runs (166 atoms): 415 to 2,049 s each on 16 vCPUs (AMD EPYC, Intel Xeon)."]}